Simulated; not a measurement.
{"material": "amorphous Hf₅₉Sc₁₇Zr₁₅Si₉ oxide", "nominal_atomic_percent": {"Hf": 20.24, "O": 65.69, "Sc": 5.83, "Si": 3.09, "Zr": 5.15}, "how_its_cells_were_made": "The learned potential PET-MAD-S 1.6 cooled 6 melts of about 100 atoms (starting temperature 4100 to 4500 K) at 90 to 98 K/ps, with its pressure corrected to DFT's, to 45% of their starting temperature, and then to 300 K in a few ps. VASP, in r²SCAN+rVV10 without spin, then relaxed each glass's atoms and volume at 0 K. Springs kept the hot anions from pairing. So fast a quench leaves more disorder than a real glass has, and the composition may really crystallise or unmix.", "cell": "Number 1 of 6. One cell's values scatter about the glass's.", "atoms_in_the_cell": {"Hf": 20, "O": 65, "Sc": 6, "Si": 3, "Zr": 5}, "structure": {"method": "A learned potential's quench, last relaxed in r²SCAN+rVV10 by our DFT code.", "cubic_cell_side_angstrom": 10.779, "positions_angstrom": {"Hf": [[0.17, 0.34, 2.33], [8.07, 2.1, 2.45], [9.8, 9.82, 9.54], [2.22, 0.61, 10.41], [6.09, 4.95, 2.13], [6.99, 8.27, 6.93], [3.33, 3.6, 0.5], [2.6, 6.51, 1.88], [10.15, 2.28, 8.5], [3.26, 6.9, 6.03], [4.91, 5.68, 9.31], [10.16, 6.8, 8.39], [4.77, 8.24, 3.59], [2.27, 7.99, 9.16], [7.42, 3.79, 9.83], [7.21, 1.07, 7.54], [5.6, 2.7, 4.81], [0.08, 3.69, 0.56], [0.38, 6.03, 4.91], [7.12, 9.65, 1.36]], "O": [[5.06, 8.16, 5.68], [6.13, 10.09, 7.33], [6.76, 5.62, 0.03], [3.45, 6.73, 3.94], [9.87, 5.3, 1.45], [3.81, 1.61, 9.77], [6.49, 1.58, 3.53], [3.97, 7.31, 10.16], [8.06, 4.19, 2.98], [2.38, 0.11, 6.41], [6.9, 3.17, 1.09], [9.06, 0.32, 3.44], [0.95, 6.74, 2.97], [10.13, 2.22, 1.92], [1.64, 2.41, 0.39], [6.0, 8.16, 0.39], [10.41, 9.9, 0.73], [6.42, 9.3, 3.23], [1.37, 6.35, 8.38], [6.23, 4.49, 8.16], [0.31, 9.26, 3.2], [3.24, 9.59, 10.14], [1.94, 5.22, 5.84], [10.36, 10.42, 5.7], [8.48, 8.18, 1.93], [6.25, 7.22, 8.52], [8.4, 3.04, 7.84], [9.94, 5.81, 6.59], [8.12, 9.19, 5.29], [7.51, 0.78, 1.07], [1.4, 0.87, 3.93], [5.21, 3.73, 10.25], [1.77, 4.77, 1.17], [3.15, 4.42, 9.38], [6.53, 1.89, 9.3], [1.48, 7.55, 0.48], [0.52, 0.68, 9.38], [3.79, 8.28, 1.76], [7.37, 6.67, 5.82], [0.43, 3.95, 9.29], [8.98, 0.5, 8.42], [0.46, 8.72, 8.66], [2.06, 0.12, 1.55], [9.21, 2.93, 10.32], [10.63, 4.32, 3.91], [3.19, 8.51, 7.41], [4.24, 5.31, 1.31], [3.71, 1.93, 4.57], [9.73, 7.45, 10.37], [6.21, 6.72, 3.08], [5.12, 10.32, 0.83], [7.94, 9.4, 10.26], [5.48, 1.82, 6.75], [3.54, 9.79, 4.28], [9.32, 6.44, 3.78], [0.58, 2.79, 6.97], [1.36, 7.77, 5.56], [3.16, 3.0, 7.09], [8.11, 1.03, 5.77], [3.96, 5.84, 7.51], [7.15, 3.77, 5.53], [4.14, 2.13, 1.64], [8.57, 5.58, 8.92], [8.7, 8.24, 8.07], [5.16, 4.17, 3.6]], "Sc": [[2.05, 1.95, 5.74], [3.38, 0.77, 3.0], [4.69, 2.8, 8.36], [4.22, 10.01, 6.41], [7.77, 7.71, 3.86], [5.64, 1.54, 0.36]], "Si": [[8.89, 10.63, 5.03], [4.45, 8.79, 0.31], [9.46, 4.99, 3.01]], "Zr": [[1.28, 9.73, 5.01], [1.85, 4.36, 7.78], [7.86, 4.93, 6.81], [7.64, 7.33, 10.05], [10.52, 7.84, 1.59]]}}, "density": {"method": "The volume that VASP's r²SCAN+rVV10 gave after the learned potential's quench.", "known_error": "It was 4% from the measured density (root mean square) in 45 oxide glasses and dense films.", "g_per_cm3": 7.19}, "thermal_conductivity": {"method": "Calculated by the harmonic theory of Allen and Feldman, in r²SCAN+rVV10 without spin, by our plane-wave PAW DFT code. That relaxed the cell's atoms again at its volume, to 0.003 eV/Å, and found its force constants by perturbation theory, at 500 eV and Γ. They were interpolated to 4×4×4 wavevectors, with the long-ranged forces of the Born charges. A mode's diffusivity sums its couplings to the others by the heat flux, and we gave that sum's delta function a Gaussian's standard deviation of 1.2 meV, which is four spacings of the lower half of the modes. The modes have Bose–Einstein statistics, and the structure is frozen at every temperature. Anharmonicity, the long free paths of sound waves, any electrons' heat and a film's interfaces are left out.", "known_error": "It usually reads low, and it failed its check on films. For about 55 bulk oxide glasses at room temperature, it gave a median 0.8 of the measured value, and 0.65 to 1.1 for eight in ten. About a quarter of those were measured as diffusivities, which we multiplied by our own heat capacities. For 19 oxide and nitride films the median was 0.8 too, but that range was 0.5 to 1.6, and it predicted the changes between one laboratory's films no better than assuming none. In–Zn and In–Ga–Zn oxides read 0.45 to 0.75, and no oxide of Hf or Zr could be checked. Other temperatures are nearly unchecked, and the cold values can be much lower still, as Si₃N₄'s was at 100 K.", "at_300_k_w_per_m_k": 0.797, "along_x_y_and_z_at_300_k_w_per_m_k": [0.836, 0.807, 0.747], "by_temperature_w_per_m_k": {"100 K": 0.385, "150 K": 0.539, "200 K": 0.654, "250 K": 0.737, "300 K": 0.797, "400 K": 0.871, "500 K": 0.913, "600 K": 0.938}}, "dielectric_response": {"method": "Perturbation theory in r²SCAN+rVV10 by our DFT code, on a shifted 2×2×2 mesh, with the ions' part from the harmonic modes at Γ. One soft mode can dominate that part in a cell.", "known_error": "These weren't themselves checked against measurements. In 356 oxide cells both constants were a median 2% above those of a method in VASP, whose static constant erred by about 25% against measured oxides. That one was 1.6 to 1.8 times too high for five of nine films with much La or Zr, and only 0.4 to 0.6 of the four highest measured constants, those of Nb₂O₅, SrTa₂O₆, LaLuO₃ and a bismuth borate.", "electronic_dielectric_constant": 4.12, "static_dielectric_constant": 17.6, "mean_born_charges_e": {"Hf": 4.99, "O": -2.44, "Sc": 3.78, "Si": 3.67, "Zr": 4.99}}, "run_times": ["r²SCAN+rVV10 relaxation, perturbation theory with a field and Allen–Feldman sums in our DFT code (99 atoms): 652 s on 16 vCPUs (AMD EPYC)."]}